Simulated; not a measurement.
{"formula": "CaAgSb", "space_group": "Pnma", "property": "elastic stiffness", "method": {"name": "r²SCAN, from the stresses under strains of about 1% with the atoms relaxed, at 0 K", "program": "dft", "known_error": "In our tests of r²SCAN on semiconductors and insulators without moments, the bulk modulus was typically 6% from the measured one (167 crystals), and the shear modulus 4%, mostly too high (57)."}, "notes": ["The constants are the independent ones, in Voigt's notation, with x along a and y in the plane of a and b.", "The first three moduli are a polycrystal's, as Hill's means of Reuss's and Voigt's bounds, and they give the sound speeds and the Debye temperature. The hydrostatic bulk modulus is a single crystal's, in the limit of zero pressure. The minimum conductivity is Cahill's estimate of what vibrations alone would carry in the same solid fully disordered, at high temperature, and isn't the crystal's.", "An elastically stable crystal can still have unstable vibrations.", "The values leave out spin–orbit coupling.", "The remaining notes are on the crystal's structure and ground state.", "A real form can lie above another if it is made at high pressure or temperature. DFT can also misrank two forms, as r²SCAN puts rutile above anatase, and hcp Co above bcc."], "caution": "The crystal's structure or ground state is in some doubt; see the notes after the results.", "structure": {"cell": {"a": 7.713, "b": 4.586, "c": 8.47}, "sites": [["Ca", "4c", 0.0223, 0.25, 0.1932], ["Ag", "4c", 0.1382, 0.25, 0.5634], ["Sb", "4c", 0.2566, 0.25, 0.8847]], "relaxed_in": "r²SCAN", "starting_structure": "a measured one from the Crystallography Open Database"}, "values": {"bulk_modulus_GPa": 56.2, "shear_modulus_GPa": 28.1, "young_modulus_GPa": 72.2, "poisson_ratio": 0.29, "elastically_stable": true, "elastic_constants_GPa": {"C11": 96.9, "C12": 27.1, "C13": 29.0, "C22": 101, "C23": 53.0, "C33": 92.3, "C44": 37.3, "C55": 23.0, "C66": 24.1}, "density_g_per_cm3": 5.98, "hydrostatic_bulk_modulus_GPa": 55.9, "bulk_modulus_bounds_GPa": [55.9, 56.5], "shear_modulus_bounds_GPa": [27.1, 29.0], "universal_anisotropy_index": 0.35, "bulk_over_shear_modulus": 2.0, "young_moduli_along_x_y_z_GPa": [86.2, 69.5, 62.1], "linear_compressibilities_along_x_y_z_per_TPa": [7.22, 4.95, 5.72], "longitudinal_sound_speed_km_per_s": 3.96, "transverse_sound_speed_km_per_s": 2.17, "mean_sound_speed_km_per_s": 2.42, "debye_temperature_K": 246, "minimum_lattice_thermal_conductivity_W_per_m_K": 0.54}, "ground_state": {"method": "r²SCAN", "program": "dft", "energy_above_hull_meV_per_atom": 7, "magnetic_order": "none"}, "notes_on_the_results": {"notes": ["The remaining notes are on the crystal's structure and ground state.", "The crystal lies 7 meV per atom above another structure of this formula, one built by analogy with a form of CaAgAs, in space group P-62m.", "In r²SCAN, a gap as narrow as this crystal's is often half the real one, or less."]}, "run_times": {"this_property": ["r²SCAN relaxation in a fixed cell for the elastic constants, 7 runs (12 atoms, 1,080 k-points): from 67 s (2 steps) to 4.3 min (5 steps) on 16 vCPUs (AMD EPYC), summing to 22 min.", "r²SCAN single point for the elastic constants (12 atoms, 1,080 k-points): 23 s on 16 vCPUs (AMD EPYC).", "Together these used 5.9 vCPU-hours."]}}